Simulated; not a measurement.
{"fragment": "TiF4", "formula": "TiF4", "covered_by": "Cl*, 14 in the cell, or 10.3 a nm²", "face": "C54-TiSi₂(111)", "about": "Part of a network of reactions for the thermal atomic layer deposition of TiSi2 on itself. The slab was cut from the crystal at rev-vdW-DF2's lattice (a = 4.805, b = 8.267, c = 8.541 Å), and is 6.9 Å thick, with its lowest 42% of atoms held and Si outermost. In rev-vdW-DF2 it had the lowest surface energy of 26 endings of 9 low-index faces that aren't polar, each in its smallest cell, at chemical potentials midway between those of the film's equilibria with its two neighbouring solids. In rev-vdW-DF2's tests of this slab with Cl, CO and an adatom, a finer k-mesh than the energies' moved an energy of adsorption by up to 0.01 eV (1.1%), a wider cell (where the site was the same) by 0.006 eV (0.5%), and more held layers by 0.04 eV (3.5%), where the percentages are of those energies' mean size. The film is taken to be this form of the crystal, though it may grow in another, or be amorphous.", "method": "Plane-wave PAW DFT in our DFT code. rev-vdW-DF2 made the structures and vibrations, from starts that learned potentials proposed, and r²SCAN+rVV10, optB88-vdW and RPBE are single points on those structures. optB88-vdW is close kin to rev-vdW-DF2, so their agreement shows little. RPBE has no dispersion, so it binds large fragments too weakly, to the slab and to each other. A star marks what is adsorbed. Energies are electronic, with no zero-point energy unless they say so. PET-MAD ran with D3 dispersion. The slab is Ti24Si48, with its lowest 30 atoms held, in a cell of 1.36 nm² by 27.5 Å, with a dipole correction. Its k-mesh is 2×2 shifted for structures and 3×3 for energies, which are extrapolated from a Gaussian smearing of 0.2 eV. Each energy had a search for lower electronic states. rev-vdW-DF2's also tested for a magnet, and the other methods have spin only where it found one. In a bond or a structure the slab's atoms are marked (s) and the layer's (l), and z is from the slab's highest atom under the layer alone. Atoms count as bonded within 1.22 times the sum of their covalent radii plus 0.1 Å, and hollows of different stacking aren't told apart. Wavenumbers are with the slab held still, so by the reduced mass the stretch of a bond to one of its atoms is too low, by up to about half where that atom is much the lighter. The layer is held still too, so the stretch of a heavy atom's bond to one of its light atoms can be several times too low. The layer's copies are spectators, and whatever the equation names is added to them. Every structure has that same count, which stay whole on the slab but are arranged anew, and its energy is taken against the layer alone, as its own search arranged it, which needn't be the lowest way. What is added can squeeze the spectators into the rest of a small cell, which can cost more than on a wide face at this coverage. Only a metal atom that is added, bare or in a complex, may bond to spectators, and not if one of its ligands is their like. Any other bond to one counts as another species, and so as another step. Whether such a layer would form, or last at a process's temperature, isn't tested here.", "the_layer_alone_in_rev-vdW-DF2": {"copies_by_their_bonds": {"Cl to 1 Si and 1 Ti": 6, "Cl to 1 Si": 6, "Cl to 1 Si and 2 Ti": 2}, "it_rebuilds_the_face": "It moves atoms of the slab by up to about 1.6 Å."}, "known_errors": ["Against 9 binding energies of H, O and small molecules on Ru, Rh and Ir, derived from measurements, the mean absolute error was 0.33 eV (29% of the mean size) in rev-vdW-DF2, 0.49 (43%) in r²SCAN+rVV10, 0.33 (29%) in optB88-vdW and 0.29 (25%) in RPBE. In rev-vdW-DF2, all of them were too strong. RPBE's error is mostly that of NH₃ and two alkanes, which it binds too weakly or not at all. In rev-vdW-DF2, 7 differences between them of over 0.2 eV (0.61 on average) were 25% off, and 100% had the right sign. So rev-vdW-DF2 missed our pass mark (0.2 eV and 25%, with differences under 50% off and 85% right in sign). Trends between faces are barely tested. No measured case had a halogen, a precursor or a large ligand, or was on Mo or a compound.", "In all 26 whole reactions that were checked against tabulated enthalpies (of metal halides, carbonyls and RuO₄), all four methods put the way from the gaseous precursor to the film too far uphill, by a mean 1.6 to 1.9 eV a molecule (47% to 57% of the mean size). Their spread doesn't show this error, and how it's shared among the steps is unknown.", "That check is of clean faces. Among spectators only two values were checked, water's binding among O on Ru and CO's barrier to burning among O on Rh (with 0.44 of a layer, against the measured 0.5), and the mean absolute error was 0.18 eV (20% of the mean size) in rev-vdW-DF2, 0.33 (37%) in r²SCAN+rVV10, 0.18 (21%) in optB88-vdW and 0.27 (30%) in RPBE. These are too few for a pass.", "A lower arrangement may exist. A fragment that is no step's reactant has seldom had such a start.", "Of 161 random states and tops on covered faces, a search twice as long from another seed found one lower by over 0.1 eV for 29 (18%), by 1.12 eV at most, and only a higher one for 25. It found one for 1 of the 2 that had none.", "In 14 random cases with no spin in the narrower cells, VASP's r²SCAN+rVV10 gave the saddles' heights over their two ends within 0.008 eV of this program's on average (1.0% of their mean size), and 0.04 eV at worst."], "search": "The learned potential PET-MAD relaxed 56 starts, and then 48 changes to the lowest. The starts brought the free molecule down onto the layer or into a hole in it, or took its poses from the clean face, so a lower form may lie behind a barrier. Some were set aside, as one of the slab's atoms left its site (2 starts). Another learned potential relaxed the lowest again. DFT relaxed 3 of the proposed structures.", "reaction": "TiF4(g) → TiF4*", "its_energy_eV": {"covered": {"rev-vdW-DF2": -0.31, "r²SCAN+rVV10": -0.44, "optB88-vdW": -0.45, "RPBE": 0.22, "range": "0.67 eV, 189% of their mean size (0.14 eV without RPBE)", "signs": "differ, but only by RPBE's"}, "clean": {"rev-vdW-DF2": -0.22, "r²SCAN+rVV10": -0.28, "optB88-vdW": -0.31, "RPBE": 0.09}}, "rise_from_the_clean_face_eV": {"rev-vdW-DF2": -0.09, "r²SCAN+rVV10": -0.16, "optB88-vdW": -0.15, "RPBE": 0.13, "range": "0.29 eV, 219% of their mean size (0.07 eV without RPBE)", "signs": "differ, but only by RPBE's"}, "in_rev-vdW-DF2": {"bonded": "it lies clear of the slab", "bonded_on_the_clean_face": "no bond to the slab", "bonds_to_the_slab_Å": "none, and the nearest contact is 3.75 Å", "own_bonds_Å": {"Ti1–F2": 1.76, "Ti1–F3": 1.76, "Ti1–F4": 1.76, "Ti1–F5": 1.77}, "bader_charge_e": -0.04, "bader_charges_e": {"Ti1": 2.34, "F2": -0.58, "F3": -0.58, "F4": -0.59, "F5": -0.62}, "work_function_eV": {"the_layer_alone": 5.4, "with_it": 5.52}, "wavenumbers_cm-1": "16 24 35 56 66 80 184 193 200 208 215 671 752 761 765", "to_the_nearest_spectators_Å": ["F5–Cl(l) 3.03", "F5–Cl(l) 3.26", "Ti1–Cl(l) 3.39"], "structure_Å": "Ti1 0.00 0.00 3.60; F2 0.66 -1.30 4.58; F3 -1.21 0.81 4.57; F4 1.30 1.13 3.21; F5 -0.78 -0.71 2.18; Cl(l) -0.48 -3.28 0.61; Cl(l) -3.51 0.09 0.58; Cl(l) -1.32 2.42 1.61"}, "notes_on_the_results": {"doubts": ["TiF4*, with the layer, moves an atom of the slab by about 2.01 Å, so it doesn't simply lie on the face as that was cut."]}, "run_times": ["a search for a fragment's layers with the learned potential PET-MAD (96 atoms): 2,036 s on 16 vCPUs (AMD EPYC).", "anneals by molecular dynamics, and relaxations with a learned potential, and not DFT (86 atoms): 77 s on one shared H100.", "relaxations with a learned potential, and not DFT, 2 runs (86 to 91 atoms): 2 s each on one shared H100.", "rev-vdW-DF2 relaxation of a slab in our DFT code, 8 runs (86 to 91 atoms): 74 to 345 s each on 16 vCPUs (AMD EPYC, Intel Xeon).", "rev-vdW-DF2 single point on a slab in our DFT code, with a search for lower electronic states, 6 runs (86 to 91 atoms): 25 to 968 s each on 16 vCPUs (AMD EPYC, Intel Xeon).", "a search for a fragment's poses with the learned potential PET-MAD (77 atoms): 399 s on 16 vCPUs (AMD EPYC).", "a search for a fragment's poses among spectators with the learned potential PET-MAD (91 atoms): 413 s on 16 vCPUs (AMD EPYC).", "r²SCAN+rVV10 single point on a slab in our DFT code, with a search for lower electronic states, 3 runs (86 to 91 atoms): 132 to 249 s each on 16 vCPUs (AMD EPYC).", "optB88-vdW single point on a slab in our DFT code, with a search for lower electronic states, 3 runs (86 to 91 atoms): 44 to 81 s each on 16 vCPUs (AMD EPYC).", "RPBE single point on a slab in our DFT code, with a search for lower electronic states, 3 runs (86 to 91 atoms): 45 to 198 s each on 16 vCPUs (Intel Xeon).", "rev-vdW-DF2 force constants of an adsorbate by finite differences in our DFT code (91 atoms): 506 s on 16 vCPUs (AMD EPYC)."]}